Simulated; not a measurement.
{"defect": "a vacancy of O", "passivant": "H and F", "place": "0.8 Å into the amorphous Al₂O₃ from interface 1, the Ga face, (0001), of GaN under Al₂O₃", "stack": "Al₂O₃ on GaN(0001)", "series": ["the passivants of one O vacancy (at O157, a vacancy of O) in a stack of Al₂O₃ on GaN(0001), by the passivant"], "model": "The clean cell has 285 atoms and is 11.5 × 11.5 Å in the plane. It repeats 13 Å of GaN and 11 Å of amorphous Al₂O₃, with no vacuum. The cell is a periodic stack of 13 Å of GaN(0001), at its own r²SCAN lattice in the plane, and 11 Å of amorphous Al₂O₃, of about 3.2 g/cm³. The channel's two faces have 14 Ga–O, 12 N–Al, 3 N–H and 1 Ga–H bonds. The film has just enough oxygen to close every shell. The learned potentials NEP89 and PET-MAD melted the film and cooled it over about 110 ps, with restraints that kept the faces' chosen bonds, the layers and a small dipole, and hindered its crystallising. It was chosen from several such quenches for a clean gap and a weak field in the channel, in r²SCAN. r²SCAN made and undid 24 defects in it, to let it settle, and relaxed its atoms and its period. A real interface has many local structures, and this is only one model. The disorder of so small a cell leaves a built-in field of about 0.9 V/nm in the film, in HSE06, which shifts its levels with depth. The Al₂O₃ has partly ordered, following the crystal, with its O in five planes, so it is no true glass, though its band edges are taken as the glass's.", "method": "Plane-wave PAW DFT in our DFT code, with waves that fade out about a cutoff of 510 eV and end at 561, the one k-point (¼, ¼, ¼) and 0.01 eV of Gaussian smearing. The meta-GGA r²SCAN and the screened hybrid HSE06 each relaxed all the atoms, at a fixed lattice. The learned potential PET-MAD, which knows no charge, relaxed 50 starts of the bare defect and 60 with the passivant, and proposed their forms. Rough neutral single points, and then the relaxed states' orbitals, suggested which charges could be stable with the Fermi level between about -0.5 and 4.8 eV on HSE06's scale below. No charge past ±4 was tried, nor past ±2 in a cell that differs from the clean one only by an O atom or an added H. r²SCAN relaxed the likeliest forms, and any that were built by rule, with the charge +2, +1 or 0 when bare and +4, +2 or 0 with the passivant. In each charge that the bare defect or the passivated one held, it also relaxed any new form among the lowest two that another learned potential found from those forms and 32 or more distortions. For the bare and the passivated defect that search had two rounds, whose starts and forms are counted together, repeats included. The second had more and other distortions, and handed up to twice as many forms to r²SCAN. HSE06 relaxed the lowest of them, and further starts. Each charge's lowest state was then solved again with a free spin and a search for lower electronic states. A charge counts only if it stays at the defect, and its periodic images are removed by this study's own solution of Komsa and Pasquarello's model for layered dielectrics. The single points are only of the charges that HSE06 holds. So small a cell can't show a shallow level. A layer's band edges are calculated apart, in the same functional on a k-mesh, and lined up by the potential at its inner atoms. They are the bulk material's, and lack a thin layer's confinement, though a monolayer's are those of the lone sheet. A crystal's have r²SCAN's shift from spin–orbit coupling, which nothing else has, and a glass's lie in the tails of its bands. No energy has vibrations or temperature.", "known_errors": "Against 10 measured activation energies of H₂'s reaction with dangling bonds and of the H's loss, with zero-point terms, HSE06 was 0.35 eV off on average (16% of their size). That missed our marks, but beat predicting no change between like cases. The others' mean misses were: HISS 0.36 eV (17%), r²SCAN 0.39 eV (18%). At the Si and Ge of a channel, its barriers counted from H₂ in the gas were on average 0.33 eV too low (21%), and its energies to free an H atom 0.48 eV too high (18%). Some of the measured barriers count from H₂ dissolved in the oxide, which could move that first error by 0.1 eV (6%) either way. Those are all in Si, SiGe, SiC or SiO₂, and no other material's, passivant's or step's energy was checked. r²SCAN's anharmonic X–H stretches were on average 2.6% from 12 measured ones, some of them on free surfaces. That failed our check, as it did no better between like cases than predicting no change. Against 10 measured levels of dangling bonds at Si and SiC under SiO₂, HSE06 was 0.58 eV off on average (28% of the gap). That failed our check, as it did no better between like cases than predicting no change. On Si its +1/0 levels were on average 0.31 eV too low (28%), and its 0/−1 levels 0.13 eV too high (12%). On SiC those of a C adatom over a second-layer C, which may not be the measured centre, were 2.01 eV too high (62%). On the hollow site, which was tried afterwards, its +1/0 level was 0.43 eV too low (13%), and its 0/−1 level 0.92 eV too high (28%). Against 46 measured levels of main-group defects in bulk crystals, placed in the middle of such stacks' channels, HSE06 gave a value for 43, and was 0.13 eV off on average (7% of the gap). That missed our marks, but beat predicting no change between like cases. Against 24 measured levels of transition metals placed likewise, HSE06 was 0.18 eV off on average (13% of the gap). That passed our check. Against 9 measured levels in insulators, which are less surely assigned, HSE06 gave a value for 7, and was 0.54 eV off on average (8% of the insulator's calculated gap), mostly too low. That missed our marks, but beat predicting no change between like cases. Against 36 measured valence offsets at insulators, HSE06 was 0.73 eV off on average (36% of their size), mostly too low. That missed our marks, but beat predicting no change between like cases. HSE06's isotropic hyperfine couplings were a median of 22% from 9 measured ones. That missed our marks, but beat predicting no change between like cases. This stack's HSE06 barrier for holes from GaN into amorphous Al₂O₃, at its (0001) face, is 0.65 eV (60%) under the median of 5 laboratories' measurements, which span 1.4 eV. This stack's HSE06 barrier for holes from GaN into amorphous Al₂O₃, at its (000-1) face, is 0.56 eV (28%) under one laboratory's measurement. This stack's HSE06 barrier for electrons from GaN into amorphous Al₂O₃, at its (0001) face, is 0.40 eV (18%) under one laboratory's measurement. A 4×4 k-mesh moved r²SCAN's formation energies of seven defects by up to 0.03 eV (about 1%) in a stack on Si that is 12 Å wide, and a Si vacancy's by 0.18 eV (about 5%) in one of 11 Å. The search for forms had one round unless the method says two, and it can miss a lower one, above all in a glass. After one round, a harder search put some charge over 0.1 eV lower in r²SCAN in 18 of 70 random defects, by 0.55 eV on average (19% of those formation energies) and up to 1.3. After two, a third round did so in 8 of 50 others, by 0.47 eV on average (23% of those formation energies) and up to 1.0. A state with fewer than two unpaired electrons had our DFT code's light search for lower electronic states, and its standard one lowered none of 180 such states. In 139 defects, VASP's r²SCAN levels on the same structures differed by 0.02 eV on average (0.8% of the first layer's HSE06 gap). In 73 cases drawn at random, a wider search from another seed found a passivated form over 0.1 eV lower in r²SCAN for 21, by up to 3.44 eV (74% of its binding energy). In 69 cases, VASP's r²SCAN binding energy on the same structures differed by 0.03 eV on average (0.5%).", "notes": ["Bare: No vacancy was annealed. An ionic glass can close up around an ionised one, so charge +2 may reach lower forms, which would raise its levels. In two bulk cells of amorphous IGZO, anneals gained 0.5 to 0.9 eV, though much of that may have been the glass's own ageing.", "Bare: The defect may have further levels in its own layer's wider gap, since a charge whose orbital lies in the bands of GaN can't be kept on it here.", "With the passivant: The defect may have further levels in its own layer's wider gap, since a charge whose orbital lies in the bands of GaN can't be kept on it here.", "With the passivant: At a level outside the gap of GaN, one of the two charges would in time give its carrier to those bands. It stays at the defect here, since this thin cell's gap is wider or its own atoms hold it."], "conventions": "Edges, levels and orbitals count from each functional's own valence edge of GaN, where that layer comes nearest to the bare defect. A built-in field makes that edge vary with depth, which moves any energy that changes the charge. A binding energy is what it takes to remove the passivant, and a reaction energy is negative where passivation gives energy off. An energy at an edge or at mid-gap has the Fermi level there in GaN, and each defect in its lowest held charge. Atoms keep their numbers in the clean stack, added ones follow those, and z runs across the layers. Each near atom is at its periodic image nearest the defect, so a bond may cross the cell's edge. An IAO charge is an atom's charge in our DFT code's intrinsic atomic orbitals.", "band_edges_eV": {"HSE06": {"GaN": {"valence": 0.0, "conduction": 3.21}, "amorphous Al₂O₃": {"valence": -0.51, "conduction": 4.93}}, "HISS": {"GaN": {"valence": 0.0, "conduction": 4.06}, "amorphous Al₂O₃": {"valence": -0.75, "conduction": 5.76}}, "TASK": {"GaN": {"valence": 0.0, "conduction": 3.11}, "amorphous Al₂O₃": {"valence": -0.36, "conduction": 5.76}}, "r²SCAN": {"GaN": {"valence": 0.0, "conduction": 2.36}, "amorphous Al₂O₃": {"valence": -0.24, "conduction": 4.14}}, "G₀W₀ from HSE06, in the bulk crystal, on HSE06's scale, with no like correction to the defect's levels": {"known_error": "G₀W₀'s edges aren't shown to be better than the hybrids'. It has no vertex terms or vibrations, its gap of Si is 1.41 eV, or 26% over the 1.12 measured at room temperature, and a start from r²SCAN made seven crystals' gaps 6 to 15% narrower.", "GaN": {"valence": -0.8, "conduction": 3.11}}}, "binding_energy_eV": {"against a free H atom and a free F atom": {"with both in charge +2": {"HSE06": 8.22, "HISS": 8.59, "r²SCAN": 8.5}, "with both in charge +1": {"HSE06": 7.19, "HISS": 7.47}, "with both in charge 0": {"HSE06": 7.56, "HISS": 7.89, "r²SCAN": 8.0}, "at the valence edge": {"HSE06": 8.22, "HISS": 8.59, "r²SCAN": 8.5}, "at mid-gap": {"HSE06": 8.22, "HISS": 8.59, "r²SCAN": 8.5}, "at the conduction edge": {"HSE06": 7.56, "HISS": 7.89, "r²SCAN": 8.0}}}, "reaction_energy_at_mid-gap_eV": {"exchanging atoms with H₂ molecules and F₂ molecules": {"HSE06": -5.18, "HISS": -5.68, "r²SCAN": -5.31}, "from HF": {"HSE06": -2.28, "HISS": -2.64, "r²SCAN": -2.5}}, "effect on the gap of GaN": {"bare, it has a deep level in the gap; with the passivant, it has a deep level in the gap": ["HSE06", "HISS", "TASK", "r²SCAN"]}, "lowest_held_charges_as_the_Fermi_level_rises_through_that_gap": {"bare": {"HSE06": ["+2", "0"], "HISS": ["+2", "0"], "TASK": ["+2", "0"], "r²SCAN": ["+2", "0"]}, "passivated": {"HSE06": ["+2", "0"], "HISS": ["+2", "0"], "TASK": ["+2", "0"], "r²SCAN": ["+2", "0"]}}, "charge_transition_levels_eV": {"bare": {"+2/+1, which are never the lowest together in HSE06": {"HSE06": 2.27, "HISS": 2.66, "TASK": 1.9, "r²SCAN": 1.62}, "+2/0": {"HSE06": 2.05, "HISS": 2.47, "TASK": 1.64, "r²SCAN": 1.46}, "+1/0, which are never the lowest together in HSE06": {"HSE06": 1.82, "HISS": 2.29, "TASK": 1.38, "r²SCAN": 1.3}}, "passivated": {"+2/+1, which are never the lowest together in HSE06": {"HSE06": 3.31, "HISS": 3.78, "TASK": 3.08}, "+2/0": {"HSE06": 2.38, "HISS": 2.82, "TASK": 1.84, "r²SCAN": 1.71}, "+1/0, which are never the lowest together in HSE06": {"HSE06": 1.44, "HISS": 1.87, "TASK": 0.6}}}, "agreement_of_the_functionals": {"spread_of_the_binding_energy_at_mid-gap": "0.37 eV, or 5% of HSE06's binding energy", "all_give_the_reaction_with_the_elements_one_sign": true}, "bare_at_mid-gap_in_HSE06": [{"charge": "+2", "net_spin_moment_mu_B": 0, "atoms": [{"atom": "Al214", "bonds_angstrom": {"O206": 1.761, "O177": 1.767, "O156": 1.781, "O161": 1.812}, "bond_angles_degrees": [89.7, 100.7, 103.4, 114.2, 121.6, 126.7], "iao_charge": 1.32, "iao_charge_in_the_clean_stack": 1.34}, {"atom": "Ga142", "bonds_angstrom": {"N129": 1.866, "N128": 1.869, "N124": 1.869}, "bond_angles_degrees": [115.3, 118.7, 119.7], "iao_charge": 0.95, "iao_charge_in_the_clean_stack": 0.93}, {"atom": "Al200", "bonds_angstrom": {"O278": 1.693, "O162": 1.742, "O161": 1.798, "O232": 1.841}, "bond_angles_degrees": [96.0, 96.1, 107.9, 111.3, 121.5, 126.3], "iao_charge": 1.34, "iao_charge_in_the_clean_stack": 1.29}, {"atom": "O161", "bonds_angstrom": {"Al200": 1.798, "Al214": 1.812, "Ga146": 2.047}, "bond_angles_degrees": [108.8, 118.2, 132.6], "iao_charge": -0.85, "iao_charge_in_the_clean_stack": -0.83}, {"atom": "Al211", "bonds_angstrom": {"O165": 1.712, "O164": 1.752, "O267": 1.776, "O232": 1.863}, "bond_angles_degrees": [94.4, 100.1, 103.4, 103.9, 112.9, 135.5], "iao_charge": 1.31, "iao_charge_in_the_clean_stack": 1.3}, {"atom": "O177", "bonds_angstrom": {"Al214": 1.767, "Al255": 1.867, "Al174": 2.076}, "bond_angles_degrees": [91.6, 131.1, 131.7], "iao_charge": -0.88, "iao_charge_in_the_clean_stack": -0.92}, {"atom": "Al228", "bonds_angstrom": {"O171": 1.747, "O158": 1.82, "O155": 1.898, "O162": 1.909, "O212": 2.102}, "iao_charge": 1.32, "iao_charge_in_the_clean_stack": 1.34}, {"atom": "O278", "bonds_angstrom": {"Al200": 1.693, "Al218": 1.712}, "bond_angles_degrees": [136.8], "iao_charge": -0.92, "iao_charge_in_the_clean_stack": -0.91}], "distances_across_the_defect_angstrom": {"Al214–Al200": 2.94, "Al214–Ga142": 3.56, "Ga142–Al200": 3.98}, "new_bonds_angstrom": {"O155–Al228": 1.9, "O161–Al214": 1.81, "Al174–O177": 2.08, "O181–Al209": 2.25, "O212–Al228": 2.1, "O217–Al276": 1.88}, "broken_bonds_angstrom": {"O161–Al211": 3.23, "O177–Al200": 2.98, "Al228–O278": 2.44}, "largest_move_of_a_host_atom_angstrom": {"within 5 Å": 1.15, "beyond": 0.44}, "included_correction_for_periodic_images_eV": 0.43}], "passivated_in_HSE06": [{"charge": "+2", "net_spin_moment_mu_B": 0, "atoms": [{"atom": "H286", "bonds_angstrom": {"O164": 0.974}, "iao_charge": 0.39}, {"atom": "F287", "bonds_angstrom": {"Al200": 1.971, "Ga142": 1.997, "Al214": 2.199}, "bond_angles_degrees": [89.8, 126.9, 132.2], "iao_charge": -0.46}, {"atom": "Al214", "bonds_angstrom": {"O177": 1.752, "O156": 1.79, "O206": 1.814, "O238": 1.919, "F287": 2.199}, "iao_charge": 1.35, "iao_charge_in_the_clean_stack": 1.34}, {"atom": "Ga142", "bonds_angstrom": {"N129": 1.889, "N128": 1.893, "N124": 1.905, "F287": 1.997}, "bond_angles_degrees": [93.9, 105.7, 110.6, 114.2, 114.6, 115.4], "iao_charge": 0.97, "iao_charge_in_the_clean_stack": 0.93}, {"atom": "Al200", "bonds_angstrom": {"O162": 1.864, "O278": 1.867, "O161": 1.878, "O177": 1.91, "O232": 1.922, "F287": 1.971}, "iao_charge": 1.32, "iao_charge_in_the_clean_stack": 1.29}, {"atom": "Ga149", "bonds_angstrom": {"N134": 1.892, "N131": 1.899, "N133": 1.913}, "bond_angles_degrees": [112.6, 113.9, 114.4], "iao_charge": 0.94, "iao_charge_in_the_clean_stack": 0.94}, {"atom": "O164", "bonds_angstrom": {"H286": 0.974, "Al211": 1.936, "Al189": 1.961}, "bond_angles_degrees": [86.6, 103.3, 109.6], "iao_charge": -0.71, "iao_charge_in_the_clean_stack": -0.84}, {"atom": "O238", "bonds_angstrom": {"Al283": 1.809, "Al213": 1.873, "Al214": 1.919}, "bond_angles_degrees": [111.1, 112.1, 127.2], "iao_charge": -0.86, "iao_charge_in_the_clean_stack": -0.88}], "distances_across_the_defect_angstrom": {"Al214–Al200": 2.95, "Ga142–Al200": 3.55, "Al214–Ga142": 3.84}, "new_bonds_angstrom": {"Ga142–F287": 2.0, "O164–H286": 0.97, "Al200–F287": 1.97, "Al214–O238": 1.92, "Al214–F287": 2.2}, "broken_bonds_angstrom": {"Ga149–O164": 2.32, "O238–Al279": 2.4}, "largest_move_of_a_host_atom_angstrom": {"within 5 Å": 0.52, "beyond": 0.19}, "included_correction_for_periodic_images_eV": 0.43, "near_atoms_angstrom": {"F287": [0.24, 0.25, 0.15], "Ga142": [-0.16, 0.43, -1.8], "Al214": [0.39, -1.5, 1.48], "Al200": [1.7, 1.12, 1.15], "O206": [-1.23, -0.9, 2.04], "O156": [1.21, -2.39, 0.17], "N128": [1.17, -0.83, -2.31], "O177": [1.45, -0.37, 2.31], "N124": [-1.94, -0.12, -2.17], "O161": [2.97, 0.19, 0.12], "N129": [0.22, 2.22, -2.24], "O278": [0.59, 2.15, 2.24], "Al276": [-2.83, -0.75, 1.23], "O162": [1.69, 2.7, 0.15], "Ga141": [0.77, -2.61, -1.68], "O153": [-2.56, -2.08, 0.11], "Ga138": [-2.38, -1.94, -1.72], "Ga147": [2.01, 2.75, -1.67], "O158": [-1.06, 3.69, 0.4], "O238": [0.31, -3.23, 2.31], "N123": [-1.01, -3.17, -2.22], "O232": [3.3, 1.44, 2.16], "Al211": [4.5, 0.56, 1.01], "H286": [4.52, -1.77, 0.28], "N131": [4.2, -1.61, -2.23], "Al213": [-0.88, -4.62, 1.92], "Al283": [0.67, -3.12, 4.08], "N133": [-4.19, -2.43, -2.22], "O164": [5.24, -1.14, 0.46], "N134": [-5.01, 0.63, -2.22], "Ga149": [-5.51, -1.13, -1.74], "Al189": [5.65, -1.44, 2.36]}}, {"charge": "+1", "net_spin_moment_mu_B": 1, "atoms": [{"atom": "H286", "bonds_angstrom": {"O164": 0.967}, "iao_charge": 0.39}, {"atom": "F287", "bonds_angstrom": {"Al200": 1.972, "Ga142": 2.001, "Al214": 2.186}, "bond_angles_degrees": [90.3, 125.4, 132.3], "iao_charge": -0.46}, {"atom": "Al214", "bonds_angstrom": {"O177": 1.759, "O156": 1.795, "O206": 1.821, "O238": 1.923, "F287": 2.186}, "iao_charge": 1.34, "iao_charge_in_the_clean_stack": 1.34}, {"atom": "Ga142", "bonds_angstrom": {"N129": 1.892, "N128": 1.894, "N124": 1.903, "F287": 2.001}, "bond_angles_degrees": [94.7, 105.8, 109.7, 114.4, 114.7, 115.1], "iao_charge": 0.96, "iao_charge_in_the_clean_stack": 0.93}, {"atom": "Al200", "bonds_angstrom": {"O161": 1.846, "O278": 1.864, "O162": 1.87, "O177": 1.918, "O232": 1.943, "F287": 1.972}, "iao_charge": 1.31, "iao_charge_in_the_clean_stack": 1.29}, {"atom": "Ga149", "bonds_angstrom": {"N134": 1.976, "N133": 1.995, "N131": 2.001}, "bond_angles_degrees": [105.9, 108.8, 110.7], "iao_charge": 0.61, "iao_charge_in_the_clean_stack": 0.94}, {"atom": "O164", "bonds_angstrom": {"H286": 0.967, "Al211": 1.812, "Al189": 1.814}, "bond_angles_degrees": [97.2, 113.8, 118.6], "iao_charge": -0.75, "iao_charge_in_the_clean_stack": -0.84}, {"atom": "O238", "bonds_angstrom": {"Al283": 1.803, "Al213": 1.863, "Al214": 1.923}, "bond_angles_degrees": [112.0, 112.2, 127.3], "iao_charge": -0.86, "iao_charge_in_the_clean_stack": -0.88}], "distances_across_the_defect_angstrom": {"Al214–Al200": 2.95, "Ga142–Al200": 3.53, "Al214–Ga142": 3.83}, "new_bonds_angstrom": {"Ga142–F287": 2.0, "O164–H286": 0.97, "Al200–F287": 1.97, "Al214–O238": 1.92, "Al214–F287": 2.19}, "broken_bonds_angstrom": {"Ga149–O164": 2.62, "O238–Al279": 2.45}, "largest_move_of_a_host_atom_angstrom": {"within 5 Å": 0.59, "beyond": 0.22}, "hirshfeld_spins": {"Ga149": 0.41, "N133": 0.09, "N134": 0.07, "O164": 0.07}, "hyperfine_couplings_MHz": [{"atom": "Ga149", "isotope": "Ga-69", "isotropic": 3450.1, "principal_values": [3362.4, 3367.0, 3620.9]}, {"atom": "O164", "isotope": "O-17", "isotropic": -95.8, "principal_values": [-111.6, -87.9, -87.8]}, {"atom": "N133", "isotope": "N-14", "isotropic": 58.9, "principal_values": [54.9, 55.1, 66.8]}, {"atom": "N134", "isotope": "N-14", "isotropic": 45.0, "principal_values": [41.6, 41.8, 51.4]}], "localised_orbitals": [{"eV": 2.48, "spin": "up", "filling": 1.0, "share_on_the_near_atoms": 0.57, "largest_shares": {"Ga149": 0.4, "N133": 0.1, "O164": 0.08, "N134": 0.08}}], "included_correction_for_periodic_images_eV": 0.13}, {"charge": "0", "net_spin_moment_mu_B": 0, "atoms": [{"atom": "H286", "bonds_angstrom": {"Ga142": 1.651, "Al200": 1.838}, "bond_angles_degrees": [141.6], "iao_charge": -0.19}, {"atom": "F287", "bonds_angstrom": {"Al214": 1.761}, "iao_charge": -0.51}, {"atom": "Al214", "bonds_angstrom": {"F287": 1.761, "O177": 1.794, "O156": 1.874, "O238": 1.895, "O206": 1.932}, "iao_charge": 1.35, "iao_charge_in_the_clean_stack": 1.34}, {"atom": "Ga142", "bonds_angstrom": {"H286": 1.651, "N128": 1.94, "N129": 1.958, "N124": 1.968}, "bond_angles_degrees": [93.6, 108.4, 108.6, 110.5, 110.8, 123.8], "iao_charge": 0.82, "iao_charge_in_the_clean_stack": 0.93}, {"atom": "Al200", "bonds_angstrom": {"H286": 1.838, "O278": 1.864, "O162": 1.874, "O161": 1.876, "O232": 1.931, "O177": 1.935}, "iao_charge": 1.23, "iao_charge_in_the_clean_stack": 1.29}, {"atom": "O238", "bonds_angstrom": {"Al283": 1.786, "Al213": 1.834, "Al214": 1.895}, "bond_angles_degrees": [113.6, 114.3, 126.3], "iao_charge": -0.87, "iao_charge_in_the_clean_stack": -0.88}, {"atom": "Al279", "bonds_angstrom": {"O156": 1.768, "O155": 1.771, "O180": 1.794, "O160": 1.795}, "bond_angles_degrees": [93.2, 102.5, 109.2, 109.3, 115.6, 123.8], "iao_charge": 1.32, "iao_charge_in_the_clean_stack": 1.31}], "distances_across_the_defect_angstrom": {"Al214–Al200": 3.17, "Ga142–Al200": 3.3, "Al214–Ga142": 3.63}, "new_bonds_angstrom": {"Ga142–H286": 1.65, "Al200–H286": 1.84, "Al214–O238": 1.89, "Al214–F287": 1.76}, "broken_bonds_angstrom": {"O238–Al279": 2.66}, "largest_move_of_a_host_atom_angstrom": {"within 5 Å": 0.57, "beyond": 0.24}, "included_correction_for_periodic_images_eV": 0.0}], "hydrogen's_vibrations_in_r²SCAN": {"charge": "+2", "stretches_with_only_that_bond's_atoms_moving_per_cm": [{"bond": "O164–H286", "length_angstrom": 0.978, "with_H": {"harmonic": 3518, "anharmonic_fundamental": 3295}, "with_D": {"harmonic": 2561, "anharmonic_fundamental": 2443}}]}, "higher_forms_with_the_passivant": {"charge +2": {"r²SCAN": [{"eV_higher": 0.09, "net_spin_moment_mu_B": 0, "new_bonds_angstrom": {"Ga142–F287": 2.01, "O155–Al213": 2.09, "O161–H286": 0.98, "Al200–F287": 1.98, "Al214–O238": 1.9, "Al214–F287": 2.19}}, {"eV_higher": 0.32, "net_spin_moment_mu_B": 0, "new_bonds_angstrom": {"Ga142–F287": 2.03, "O155–Al213": 2.11, "O177–H286": 0.99, "Al200–F287": 2.09, "Al214–O238": 1.92, "Al214–F287": 2.05}, "broken_bonds_angstrom": {"O177–Al255": 2.29}}, {"eV_higher": 0.43, "net_spin_moment_mu_B": 0, "new_bonds_angstrom": {"Ga142–F287": 2.03, "O155–Al213": 2.09, "O156–H286": 1.03, "Al200–F287": 2.07, "Al214–O238": 1.89, "Al214–F287": 2.07}}, {"eV_higher": 0.66, "net_spin_moment_mu_B": 0, "new_bonds_angstrom": {"Ga142–F287": 2.03, "O155–Al213": 2.06, "O177–H286": 0.96, "Al200–F287": 2.18, "Al214–O238": 1.91, "Al214–F287": 2.01}}, {"eV_higher": 1.16, "net_spin_moment_mu_B": 0, "new_bonds_angstrom": {"N123–H286": 1.04, "Ga142–F287": 1.98, "O155–Al213": 2.13, "Al200–F287": 2.06, "Al214–O238": 1.96, "Al214–F287": 2.1}}]}, "charge 0": {"HSE06": [{"eV_higher": 0.17, "net_spin_moment_mu_B": 0, "new_bonds_angstrom": {"Ga141–H286": 1.87, "Ga142–F287": 1.95, "O155–Al213": 2.06, "Al178–O217": 2.26, "Al200–F287": 1.89, "Al214–O238": 1.98, "Al214–H286": 1.73}}], "r²SCAN": [{"eV_higher": 0.17, "net_spin_moment_mu_B": 0, "new_bonds_angstrom": {"Ga141–H286": 1.83, "Ga142–F287": 1.96, "O155–Al213": 2.04, "Al178–O217": 2.26, "Al200–F287": 1.9, "Al214–O238": 1.97, "Al214–H286": 1.73}}, {"eV_higher": 0.93, "net_spin_moment_mu_B": 0, "new_bonds_angstrom": {"Ga142–H286": 1.81, "Ga142–F287": 1.98, "Al214–O238": 1.96}, "broken_bonds_angstrom": {"O238–Al279": 2.41}}]}}, "charges_tried_and_not_held_with_the_passivant": {"r²SCAN": {"+4": "a hole lay in the stack's own filled states, wholly or in part"}}, "run_times": ["r²SCAN relaxation in our DFT code, 17 runs (284 to 285 atoms): 83 to 475 s each on 16 vCPUs (AMD EPYC, Intel Xeon).", "search of the defect's forms with the learned potential PET-MAD, 4 runs (284 to 286 atoms): 284 to 589 s each on 16 vCPUs (AMD EPYC, Intel Xeon).", "r²SCAN single point with a search for lower states in our DFT code, 5 runs (284 to 285 atoms): 141 to 814 s each on 16 vCPUs (AMD EPYC, Intel Xeon).", "r²SCAN rough single points on the proposed forms in our DFT code, 10 runs (284 to 286 atoms): 51 to 300 s each on 16 vCPUs (AMD EPYC, AMD EPYC 9755, Intel Xeon, Intel Xeon 6975P-C).", "relaxations with a learned potential, and not DFT, 10 runs (284 to 286 atoms): 9 to 17 s each on one shared H100.", "HSE06 relaxation in our DFT code, 3 runs (284 to 285 atoms): 342 to 459 s each on 16 vCPUs (AMD EPYC, Intel Xeon).", "HSE06 single point with a search for lower states in our DFT code (285 atoms): 611 s on 32 vCPUs (AMD EPYC).", "HSE06 relaxation in our DFT code (284 atoms): 894 s on 32 vCPUs (Intel Xeon).", "HSE06 single point with a search for lower states in our DFT code, 3 runs (284 atoms): 35 to 58 s each on one H200.", "HISS single point with a search for lower states in our DFT code, 3 runs (284 atoms): 52 to 85 s each on one H200.", "HISS single point with a search for lower states in our DFT code (285 atoms): 607 s on 32 vCPUs (AMD EPYC).", "TASK single point with a search for lower states in our DFT code, 4 runs (284 to 285 atoms): 130 to 460 s each on 16 vCPUs (AMD EPYC, Intel Xeon).", "r²SCAN relaxation in our DFT code, 20 runs (285 to 286 atoms): 12 to 24 s each on one H100.", "r²SCAN single point with a search for lower states in our DFT code, 3 runs (286 atoms): 12 to 15 s each on one H100.", "HSE06 relaxation in our DFT code, 4 runs (286 atoms): 18 to 46 s each on one H100.", "HSE06 single point with a search for lower states in our DFT code, 3 runs (286 atoms): 42 to 69 s each on one H100.", "HISS single point with a search for lower states in our DFT code, 3 runs (286 atoms): 60 to 64 s each on one H100.", "TASK single point with a search for lower states in our DFT code, 3 runs (286 atoms): 13 to 18 s each on one H100.", "r²SCAN displacements of hydrogen in our DFT code (286 atoms): 573 s on 16 vCPUs (AMD EPYC 9755)."]}